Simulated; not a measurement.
{"formula": "SrAu2In2", "space_group": "Pnma", "property": "Mössbauer parameters", "of": {"nucleus": "197Au"}, "method": {"name": "r²SCAN", "program": "dft", "known_error": "Those of linear gold(I) were 11 to 38% too small, and those of square-planar gold(III) up to 1.9 mm/s off, most of all where the measured one is near zero."}, "notes": ["Spin–orbit coupling is left out, which can move the gradients at and beside Au and In. In our tests it moved some heavy elements' by next to nothing, and Bi's in Bi₂Se₃ by over half.", "Where the asymmetry is near 1, the signs and Vzz's axis say little.", "The line was fitted to shifts from −1.47 to +2.45 mm/s, so one outside that range may be further off."], "caution": "Some of these results are doubtful; see the notes after them.", "structure": {"cell": {"a": 8.627, "b": 4.651, "c": 12.363}, "sites": [["Sr", "4c", 0.2123, 0.25, 0.1674], ["Au", "4c", 0.4063, 0.25, 0.4831], ["Au", "4c", 0.4858, 0.25, 0.8312], ["In", "4c", 0.0958, 0.25, 0.4477], ["In", "4c", 0.1496, 0.25, 0.86]], "relaxed_in": "r²SCAN", "starting_structure": "a measured one from the Crystallography Open Database"}, "values": {"sites": {"Au1": {"isomer_shift_mm_per_s": null, "quadrupole_splitting_mm_per_s": 3.48, "Vzz_1e21_V_per_m2": 32.6, "asymmetry": 0.2, "Vzz_axis": "at 77° to its shortest bond (to In)"}, "Au2": {"isomer_shift_mm_per_s": null, "quadrupole_splitting_mm_per_s": 0.88, "Vzz_1e21_V_per_m2": 7.3, "asymmetry": 0.94, "Vzz_axis": "at 90° to its shortest bond (to In)"}}}, "ground_state": {"method": "r²SCAN", "program": "dft", "energy_above_hull_meV_per_atom": 0, "magnetic_order": "none"}, "notes_on_the_results": {"notes": ["The parameters are for atoms at rest. Velocities are for the γ ray of 77.3 keV. The splitting has the sign of eQVzz, for the ground level's tabulated quadrupole moment Q of +547 mb (Stone, IAEA, INDC(NDS)-0833, 2021). A site's number counts its element's sites in the structure's order.", "At Au1 the isomer shift comes out as +3.98 mm/s.", "At Au2 the isomer shift comes out as +4.01 mm/s.", "At Au2, a coarser mesh of k-points changes the quadrupole splitting by 0.04 mm/s.", "By Löwdin's projections in the DFT code, Au1's d orbitals hold 9.65 electrons, and dxy + dx²−y² − (dxz + dyz)/2 − dz² is −0.05, with z along the axis of Vzz; Au2's d orbitals hold 9.65 electrons, and dxy + dx²−y² − (dxz + dyz)/2 − dz² is −0.01, with z along the axis of Vzz. These counts move charge from anions to cations, so they compare only between sites with like neighbours, and to about 0.03 electron. A positive imbalance makes Vzz more positive, but uneven p orbitals, which aren't counted, often outweigh it.", "The isomer shift is against a source in Pt, from the density at the nucleus by a straight line that is fitted to the measured shifts of 12 sites. It misses those by nearly a fifth of their range, so the shift isn't given as a value.", "The remaining notes are on the crystal's structure and ground state.", "Learned potentials relaxed some other structures of this formula and put them higher, and DFT didn't calculate them, so one may still be lower."]}, "run_times": {"this_property": ["r²SCAN single point with electric field gradients (20 atoms, 396 k-points): 71 s on 16 vCPUs (Intel Xeon).", "r²SCAN single point with electric field gradients on a coarser k-mesh as a check (20 atoms, 180 k-points): 2.3 min on 4 vCPUs (Intel Xeon).", "r²SCAN single point (20 atoms, 180 k-points): 30 s on 16 vCPUs (AMD EPYC).", "Together these used 36 vCPU-minutes."]}}